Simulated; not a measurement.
{"formula": "C9H10AgNO3", "space_group": "P2_1", "property": "surface energy and band edges", "of": {"face": "(0 0 1)", "termination": "2 H, with O at 0.41 Å beneath it as cut"}, "method": {"name": "r²SCAN+rVV10 on a slab, with HSE06 for the band edges that are marked so", "program": "dft", "known_error": "In our tests on ten faces, ionisation energies were on average 0.4 eV off in HSE06 and 0.8 in r²SCAN, and up to 1.1 and 1.7 too low (MgO), and seven faces' affinities 0.3 and 0.4 eV off on average, and up to 0.9 and 1.2; the surface energy is untested."}, "notes": ["Layers, chains or molecules can stay where the learned potential left them, with forces under the limit, so the outer atoms' moves are unsure.", "The cut breaks only hydrogen bonds, 3.9 H···O (1.92 Å) per nm², for the two new faces together.", "The slab is bare and stoichiometric. A learned potential (PET-OMat) chose its cut and starting positions, from which r²SCAN+rVV10 relaxed it, with its middle held. A reconstruction may have been missed.", "The remaining notes are on the crystal's structure and ground state.", "r²SCAN+rVV10 puts Cu's and Ag's filled d levels too high, so such a compound's gap is typically 0.6 to 1.1 eV too narrow, and can close."], "values": {"surface_energy_J_per_m2": 0.21, "ionisation_energy_eV": 5.23, "electron_affinity_eV": 1.82, "ionisation_energy_hse06_eV": 5.79, "electron_affinity_hse06_eV": 1.4, "gap_at_face_eV": 3.41, "tensile_surface_stress_averaged_over_directions_N_per_m": -0.3, "outer_atoms_move_out_from_slab_middle_A": {"H": {"least": -0.53, "greatest": 0.0}}}, "structure": {"cell": {"a": 7.269, "b": 7.122, "c": 8.883, "beta": 100.73}, "sites": [["Ag", "2a", 0.0484, 0.0006, 0.1224], ["C", "2a", 0.0482, 0.8106, 0.4047], ["C", "2a", 0.0808, 0.4837, 0.2415], ["C", "2a", 0.0921, 0.0711, 0.7686], ["C", "2a", 0.1122, 0.2359, 0.6883], ["C", "2a", 0.2219, 0.7235, 0.4176], ["C", "2a", 0.2392, 0.5596, 0.335], ["C", "2a", 0.3004, 0.3284, 0.7041], ["C", "2a", 0.3576, 0.4417, 0.8531], ["C", "2a", 0.4419, 0.0088, 0.1398], ["O", "2a", 0.3151, 0.8871, 0.0954], ["O", "2a", 0.41, 0.4791, 0.3503], ["O", "2a", 0.4108, 0.1722, 0.1786], ["N", "2a", 0.2272, 0.5984, 0.8589], ["H", "2a", 0.0367, 0.9379, 0.4696], ["H", "2a", 0.0948, 0.3544, 0.1793], ["H", "2a", 0.2146, 0.01, 0.8406], ["H", "2a", 0.2233, 0.6793, 0.7637], ["H", "2a", 0.2772, 0.6843, 0.95], ["H", "2a", 0.303, 0.4231, 0.6077], ["H", "2a", 0.3456, 0.7841, 0.4882], ["H", "2a", 0.3552, 0.3509, 0.952], ["H", "2a", 0.4077, 0.2218, 0.7016], ["H", "2a", 0.4047, 0.3649, 0.2876]], "relaxed_in": "r²SCAN+rVV10", "starting_structure": "a measured one from the Crystallography Open Database", "slab": {"atoms": 144, "thickness_A": 26.2, "surface_cell": {"a": 7.12, "b": 7.27, "gamma": 90.0}}}, "ground_state": {"method": "r²SCAN+rVV10", "program": "dft", "energy_above_hull_meV_per_atom": 184, "magnetic_order": "none"}, "notes_on_the_results": {"notes": ["Another cut of this face gives 0.12 J/m²."]}, "run_times": {"this_property": ["The learned potential PET-OMat, first guess at the structure, which DFT may not use (48 atoms): 17 s on 4 vCPUs (Intel Xeon).", "The learned potential PET-OMat, screening and relaxations of candidate slabs, 7 runs: from 10 s (at most 128 atoms) to 11 min (at most 200 atoms, 8 faces) on 16 vCPUs, summing to 31 min.", "r²SCAN+rVV10 relaxation in a fixed cell, 4 runs (9 k-points, cell with vacuum): from 55 s (144 atoms, 8 steps) to 1.9 min (144 atoms, 20 steps) on 16 vCPUs (AMD EPYC), summing to 5.5 min.", "r²SCAN+rVV10 single point, 13 runs: from 7 s (48 atoms, 3×3×3 k-mesh) to 1.7 min (240 atoms, 6 k-points, cell with vacuum) on 16 vCPUs (AMD EPYC), summing to 5.6 min.", "r²SCAN+rVV10 single point with band energies, 3 runs: from 8 s (48 atoms, 18 k-points, bands at 1 k-point) to 52 s (144 atoms, 9 k-points, bands at 16 k-points, cell with vacuum) on 16 vCPUs (AMD EPYC), summing to 1.8 min.", "HSE06 single point with band energies (48 atoms, 18 k-points, bands at 1 k-point): 49 s on 16 vCPUs (AMD EPYC).", "HSE06 single point, 2 runs (96 atoms, 4 k-points, cell with vacuum): 39 to 47 s each on 16 vCPUs (AMD EPYC).", "Together these used 12 vCPU-hours.", "These runs were for 5 cuts of its faces together."]}}